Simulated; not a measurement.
{"formula": "K3Cr4O12(PO4)", "space_group": "Cc", "property": "band gap", "method": {"name": "HSE06, without phonons or spin–orbit coupling, but for the values that name the coupling", "program": "dft", "known_error": "We have no test on chromates, and in our tests on 35 oxides of other early transition metals with wide gaps, HSE06 lay 1.0 eV above the measured edge of absorption on average."}, "notes": ["The chromate ion also absorbs light below this gap, by an excitation within the ion, so the gap is no edge of absorption.", "Coordinates of k are in the reciprocal axes of the conventional cell."], "caution": "The crystal's structure or ground state is in some doubt; see the notes after the results.", "values": {"band_gap_eV": 4.37, "gap_type": "indirect, but nearly direct", "valence_top_at": "zone-boundary point k = (0, 1, 0.5)", "conduction_bottom_at": "Γ", "least_direct_gap_eV": 4.38, "least_direct_gap_at": "Γ", "band_gap_with_spin_orbit_eV": 4.37}, "structure": {"cell": {"a": 9.48, "b": 11.595, "c": 14.807, "beta": 106.48}, "sites": [["K", "4a", 0, 0.0165, 0], ["K", "4a", 0.0422, 0.4658, 0.0037], ["K", "4a", 0.4853, 0.2323, 0.2293], ["Cr", "4a", 0.1575, 0.4452, 0.2892], ["Cr", "4a", 0.1746, 0.0673, 0.2834], ["Cr", "4a", 0.2692, 0.2324, 0.9869], ["Cr", "4a", 0.2806, 0.2593, 0.6084], ["P", "4a", 0.4477, 0.259, 0.8251], ["O", "4a", 0.0114, 0.3598, 0.3151], ["O", "4a", 0.0675, 0.1471, 0.3499], ["O", "4a", 0.0918, 0.5157, 0.1938], ["O", "4a", 0.097, 0.234, 0.9341], ["O", "4a", 0.1255, 0.1942, 0.5829], ["O", "4a", 0.141, 0.0665, 0.7911], ["O", "4a", 0.1232, 0.11, 0.1768], ["O", "4a", 0.2157, 0.467, 0.8753], ["O", "4a", 0.2682, 0.3776, 0.5508], ["O", "4a", 0.2864, 0.3616, 0.2817], ["O", "4a", 0.3064, 0.3337, 0.0634], ["O", "4a", 0.3137, 0.1104, 0.0371], ["O", "4a", 0.3458, 0.0925, 0.3301], ["O", "4a", 0.3279, 0.2918, 0.7351], ["O", "4a", 0.4042, 0.1792, 0.5888], ["O", "4a", 0.3805, 0.2544, 0.9067]], "relaxed_in": "r²SCAN", "starting_structure": "a calculated one from the Materials Project"}, "ground_state": {"method": "r²SCAN", "program": "dft", "energy_above_hull_meV_per_atom": 18, "band_gap_eV": 3.1, "magnetic_order": "none"}, "notes_on_the_results": {"notes": ["Spin–orbit coupling doesn't change the gap in r²SCAN on this structure, and so is taken not to change HSE06's.", "The remaining notes are on the crystal's structure and ground state.", "The crystal's relaxation moved far from the starting structure."]}, "run_times": {"this_property": ["HSE06 single point with band energies (48 atoms, 9 k-points, bands at 6 k-points): 1.8 min on 16 vCPUs (AMD EPYC).", "r²SCAN+SOC single point with band energies (48 atoms, 12 k-points, with a search for the band edges over many further k-points): 4.8 min on 16 vCPUs (AMD EPYC).", "Together these used 1.8 vCPU-hours.", "Of these, the runs added for a study of the band edges with spin–orbit coupling (methods run: r²SCAN+SOC) used 77 vCPU-minutes.", "A calculation may also rest on runs that weren't added for it."]}}